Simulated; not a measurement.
{"formula": "C28H18N6", "space_group": "P-1", "property": "effective masses", "method": {"name": "r²SCAN+rVV10 without spin–orbit coupling or phonons, as the bare bands' conductivity masses, averaged over each edge's carriers at 300 K", "program": "The DFT code and BoltzTraP2 26.3.1", "known_error": "We have no test on crystals of molecules, whose masses depend strongly on the functional, and whose real carriers often hop as small polarons."}, "notes": ["A carrier's mass is the harmonic mean over directions.", "The distance to the next band is the least at one k-point, among the states within 0.1 eV of the edge.", "Coordinates of k are in the reciprocal axes of the conventional cell."], "caution": "Some of these results are doubtful; see the notes after them.", "structure": {"cell": {"a": 6.874, "b": 8.441, "c": 9.574, "alpha": 91.5, "beta": 108.87, "gamma": 110.14}, "sites": [["C", "2i", 0.002, 0.4615, 0.2226], ["C", "2i", 0.0189, 0.388, 0.3539], ["C", "2i", 0.0243, 0.9448, 0.1428], ["C", "2i", 0.0407, 0.8838, 0.2894], ["C", "2i", 0.1321, 0.159, 0.9849], ["C", "2i", 0.1228, 0.776, 0.6475], ["C", "2i", 0.1547, 0.6283, 0.9131], ["C", "2i", 0.1647, 0.1117, 0.1306], ["C", "2i", 0.2782, 0.869, 0.784], ["C", "2i", 0.295, 0.796, 0.919], ["C", "2i", 0.3299, 0.2315, 0.2536], ["C", "2i", 0.3969, 0.2054, 0.4043], ["C", "2i", 0.4452, 0.3992, 0.2333], ["C", "2i", 0.4611, 0.9276, 0.033], ["H", "2i", 0.2001, 0.871, 0.3434], ["H", "2i", 0.0921, 0.2393, 0.726], ["H", "2i", 0.1156, 0.5902, 0.2296], ["H", "2i", 0.1443, 0.461, 0.4589], ["H", "2i", 0.1114, 0.8306, 0.5457], ["H", "2i", 0.1728, 0.571, 1.014], ["H", "2i", 0.0271, 0.9743, 0.3658], ["H", "2i", 0.2404, 0.2832, 0.9745], ["H", "2i", 0.446, 0.1153, 0.7391], ["N", "2i", 0.4289, 0.0354, 0.8156], ["N", "2i", 0.4623, 0.1931, 0.5299], ["N", "2i", 0.4644, 0.4624, 0.7827]], "relaxed_in": "r²SCAN+rVV10", "starting_structure": "a measured one from the Crystallography Open Database"}, "values": {"electron_mass_mₑ": 1.2, "electron_masses_by_direction_mₑ": {"along a": 0.57, "at 16° from the normal to the ab plane": 1.7, "at 25° from the normal to the ac plane": 11}, "electron_density_of_states_mass_mₑ": 1.7, "effective_density_of_conduction_states_at_300_K_per_cm3": 5.4e+19, "conduction_bottom_at": "zone-boundary point k = (0, 0.5, −0.5)", "distance_to_the_next_conduction_band_eV": 2.45, "hole_mass_mₑ": 2.9, "hole_masses_by_direction_mₑ": {"along a": 1.6, "at 5° from [111]": 2.6, "at 11° from [01−1]": 37}, "hole_density_of_states_mass_mₑ": 4.5, "effective_density_of_valence_states_at_300_K_per_cm3": 2.4e+20, "valence_top_at": "Γ", "distance_to_the_next_valence_band_eV": 0.56}, "ground_state": {"method": "r²SCAN+rVV10", "program": "dft", "energy_above_hull_meV_per_atom": 265, "magnetic_order": "none"}, "notes_on_the_results": {"notes": ["The valence band comes within 0.02 eV of its top at the zone-boundary point k = (0, 0.5, −0.5) too.", "The gap of these bands, 0.28 eV, is well under HSE06's with spin–orbit coupling, 0.59, so their edges may be other states than the real ones, or have other shapes.", "The remaining notes are on the crystal's structure and ground state.", "Its volume ends 7% smaller than in the measured structure from which it began. The calculation leaves out thermal and zero-point expansion.", "In r²SCAN+rVV10, a gap as narrow as this crystal's is often half the real one, or less."]}, "run_times": {"this_property": ["r²SCAN+rVV10 single point with band energies, 5 runs (52 atoms, 60 k-points): from 16 s (bands at 62 k-points) to 35 s (bands at 320 k-points) on 16 vCPUs (AMD EPYC), summing to 2.2 min.", "BoltzTraP2, band interpolation and Boltzmann transport (52 atoms, 2 bands, 582 irreducible k-points): 4 s on 4 vCPUs (Intel Xeon).", "Together these used 35 vCPU-minutes."]}}